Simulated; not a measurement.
{"formula": "FeOF", "space_group": "Pmn2_1", "property": "a calculation that gave no result", "of": {"calculation": "a switching path"}, "method": {"name": "a switching path, for the crystal as relaxed in r²SCAN+U (U = 2.5 eV on Fe)", "program": "The DFT code for the ground state"}, "notes": ["The remaining notes are on the crystal's structure and ground state.", "A non-collinear magnetic order, of which none was calculated, may be lower.", "In our tests on oxides, the gap in r²SCAN with a U missed measured ones by 0.5 eV on average, and was about as often too wide as too narrow.", "r²SCAN+U can choose the wrong magnetic order, or give one to a crystal that really has none."], "structure": {"cell": {"a": 3.044, "b": 4.641, "c": 4.695}, "sites": [["Fe", "2a", 0, 0.2078, 0], ["O", "2a", 0, 0.9474, 0.3061], ["F", "2a", 0, 0.5494, 0.7]], "relaxed_in": "r²SCAN+U (U = 2.5 eV on Fe)", "starting_structure": "a calculated one from the Materials Project"}, "ground_state": {"method": "r²SCAN+U", "program": "dft", "energy_above_hull_meV_per_atom": 7, "magnetic_order": "antiferromagnetic"}, "notes_on_the_results": {"notes": ["The polarisation would be the change from a reference, a non-polar structure halfway to the reversed crystal, and each near one that DFT was given couldn't be relaxed, or changed too far as it relaxed. The search went on to far references, which take a large shear, or a shift of over 1.2 Å for some atom or 0.56 Å as a root mean square. Their paths' values are printed only for comparison, since a real crystal may well not switch by so long a route. A far one, in space group P4/nmm, lies 135 meV per atom above the crystal. Its unrelaxed path's barrier is 169 meV per atom, and it carries 156 μC/cm². A far one, in space group Cmmm, lies 62.5 meV per atom above the crystal. Its unrelaxed path's barrier is 901 meV per atom, and it carries 14.2 μC/cm². Of four far references that were found, DFT was given only the two that a learned potential, PET-OMat, chose after relaxing each itself. No value here is the potential's."]}, "run_times": {"this_calculation": ["r²SCAN+U relaxation, 5 runs (6 atoms, spin-polarised): from 12 s (150 k-points, 2 steps) to 45 s (128 k-points, 13 steps) on 4 vCPUs (AMD EPYC), summing to 2.0 min.", "r²SCAN+U relaxation, 2 runs (6 atoms, spin-polarised): 9 s (588 k-points, 2 steps) and 22 s (128 k-points, 15 steps) on 16 vCPUs (AMD EPYC).", "r²SCAN+U single point, 2 runs (6 atoms, spin-polarised): 13 s (576 k-points) and 18 s (432 k-points) on 4 vCPUs (AMD EPYC).", "The learned potential PET-OMat, screening of polarisation-switching paths (6 atoms, 4 paths): 18 s on 4 vCPUs (AMD EPYC).", "r²SCAN+U single point with band energies (6 atoms, 576 k-points, bands at 284 k-points, spin-polarised): 11 s on 16 vCPUs (AMD EPYC).", "r²SCAN+U single point with band energies, 3 runs (6 atoms, spin-polarised): from 11 s (576 k-points, bands at 12 k-points) to 18 s (588 k-points, bands at 91 k-points) on 4 vCPUs (AMD EPYC), summing to 41 s.", "r²SCAN+U single point with Berry-phase polarisation, 3 runs (6 atoms, spin-polarised): from 62 s to 2.2 min (both of those: 768 k-points) on 4 vCPUs (AMD EPYC), summing to 4.3 min.", "r²SCAN+U single point with Berry-phase polarisation, 17 runs (6 atoms, spin-polarised): from 39 s (847 k-points) to 77 s (768 k-points) on 16 vCPUs (AMD EPYC), summing to 14 min.", "Together these used 4.5 vCPU-hours."]}}